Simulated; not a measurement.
{"formula": "Mg2Si", "space_group": "Fm-3m", "property": "the optical frequencies, with the atoms that move in each", "method": {"name": "lattice dynamics at Γ, starting from the crystal as relaxed in HSE06", "program": "our DFT code", "run_in": "HSE06", "as_run": ["Our DFT code calculated the vibrations at Γ by perturbation theory in HSE06, for the relaxed crystal."], "in_general": "The harmonic frequencies at the zone centre of the primitive cell are calculated in the ground state's own method and magnetic order, for a metal or an insulator. They leave out the longitudinal shift, anharmonicity and the rest of the zone, so they can't show that a crystal is stable. Against 15 or more crystals' measurements, r²SCAN's and HSE06's highest frequency was typically 2 or 3% off, more if soft. Our DFT code gives the force constants, or VASP the forces on displaced atoms, from which our own scripts take them. The scripts impose the crystal's symmetry and the acoustic sum rule, and find the modes."}, "notes": ["Our DFT code calculated the vibrations at Γ by perturbation theory in HSE06, for the relaxed crystal."], "structure": {"cell": {"a": 6.338}, "sites": [["Mg", "8c", 0.25, 0.25, 0.25], ["Si", "4a", 0, 0, 0]], "relaxed_in": "HSE06", "starting_structure": "a measured one from the Crystallography Open Database"}, "values": {"lowest_optical_vibration_at_Γ_in_cm⁻¹": 264, "highest_vibration_at_Γ_without_the_longitudinal_shift_in_cm⁻¹": 282}, "notes_on_the_results": {"notes": ["Optical vibrations at Γ in cm⁻¹, each with the element that has the largest share of its kinetic energy: 264 (×3, 100% Mg), 282 (×3, 63% Si). In a polar crystal these are the transverse frequencies.", "Each element's frequency in cm⁻¹, if one of its atoms moved in every primitive cell, all in step, with the other atoms held, as a root mean square over sites and directions: Mg 222 and Si 224. The root mean square of all the frequencies at Γ, with the three acoustic ones as zero, is 223 cm⁻¹."]}, "run_times": {"this_calculation": ["Our DFT code, HSE06 DFPT Γ-point phonons with their ground state (3 atoms, 6×6×6 k-mesh): 28 s on 16 vCPUs (Intel Xeon)."]}}